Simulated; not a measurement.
{"formula": "CaFeRuAs2", "space_group": "I-4m2", "property": "relaxed structure and formation energy", "method": {"name": "r²SCAN", "program": "dft", "known_error": "On magnetic metals in our tests, it missed measured formation enthalpies by 0.08 eV per atom and volumes by 2% on average. Its competing phases and elements may have used any of our builds. Put on one zero, their energies agreed within 0.13 meV per atom in nine of ten, but about one magnetic run in fifty ended in another state."}, "notes": ["A learned potential took the relaxation's first steps, and DFT finished it. No distortion of lower symmetry was looked for, except any that an order of spins or orbitals brings, so the crystal may be unstable against one.", "The hull is built from a list of measured and predicted phases of these elements, in the same method. Most of those were relaxed by a learned potential and then loosely by DFT, which in a few left the potential's cell as it was.", "In our tests the cohesive energies of 22 transition metals missed by 0.4 eV per atom on average, and a compound carries its elements' errors in proportion.", "The states at the Fermi level are averaged over about 0.1 eV.", "Our list of phases has no other structure of this formula, so none was compared.", "r²SCAN puts the magnetic metals Cr, Fe and Co too low in energy beside many of their compounds, so one that has been made can seem unstable, most of all where that element is among its competing phases. In our tests, the formation energies of CoSb, Co₂P, Zr₂Co, HfCo₂, FeGe, FeSi and Cr₃Si lay about 0.1 to 0.2 eV per atom above measured ones, but those of Pt's alloys with Cr or Fe (CrPt₃, FePt, FePt₃ and Fe₃Pt) lay about as far below.", "r²SCAN can give a metal moments that are too large, or that the real one lacks, and can choose the wrong order."], "caution": "Some of these results are doubtful; see the notes after them.", "values": {"formation_energy_eV_per_atom": -0.593, "energy_above_hull_meV_per_atom": 87, "cohesive_energy_eV_per_atom": 4.35, "band_gap_eV": 0.0, "states_at_fermi_level_per_eV_per_atom": 0.28, "unenhanced_sommerfeld_coefficient_mJ_per_K2_per_mol_of_atoms": 0.65, "density_g_per_cm3": 6.23, "volume_Å3_per_atom": 18.48, "magnetic_order": "antiferromagnetic", "kind_of_order_is_decided_in_this_method": true, "net_moment_μB_per_formula_unit": 0.0, "dimensions_of_bonding": 3, "is_polar": false, "nearest_neighbours_Å": {"Fe–As": 2.42, "Ru–As": 2.42, "Ca–As": 3.2}, "neighbours": {"Ca": "8 As at 3.20 Å [distorted CaAs₈ cube]", "Fe": "4 As at 2.42 Å and 4 Ru at 2.79 Å [FeAs₄ tetrahedron]", "Ru": "4 As at 2.42 Å and 4 Fe at 2.79 Å [RuAs₄ tetrahedron]", "As": "2 Fe at 2.42 Å, 2 Ru at 2.42 Å and 4 Ca at 3.20 Å"}, "shortest_distances_of_other_pairs_Å": {"Ca–Fe": 3.56, "Ca–Ru": 3.56, "Ca–Ca": 3.95, "Fe–Fe": 3.95, "Ru–Ru": 3.95}, "lowest_mixture_of_other_formulas": [{"formula": "CaRu2As2", "space_group": "I4/mmm", "share_of_atoms": 0.333, "formation_energy_eV_per_atom": -0.736, "structure_is_from": "the Materials Project"}, {"formula": "CaAs", "space_group": "P-62m", "share_of_atoms": 0.267, "formation_energy_eV_per_atom": -1.288, "structure_is_from": "the Materials Project"}, {"formula": "RuAs2", "space_group": "Pnnm", "share_of_atoms": 0.2, "formation_energy_eV_per_atom": -0.451, "structure_is_from": "the Materials Project"}, {"formula": "Fe", "share_of_atoms": 0.2}], "energy_above_that_mixture_meV_per_atom": 87}, "structure": {"cell": {"a": 3.952, "c": 11.835}, "sites": [["Ca", "2a", 0, 0, 0], ["Fe", "2c", 0, 0.5, 0.25], ["Ru", "2d", 0, 0.5, 0.75], ["As", "4e", 0, 0, 0.3685]], "relaxed_in": "r²SCAN", "before_relaxation": {"source": "a calculated one from the Open Quantum Materials Database", "space_group": "I-4m2", "cell": {"a": 4.112, "c": 10.359}, "sites": [["Ca", "2a", 0, 0, 0], ["Fe", "2c", 0, 0.5, 0.25], ["Ru", "2d", 0, 0.5, 0.75], ["As", "4e", 0, 0, 0.3666]]}}, "notes_on_the_results": {"notes": ["Through its 8 As, Ca shares faces with 4 Ca, edges with 4 Ca, 4 Fe and 4 Ru, and corners with 8 Fe and 8 Ru. Through its 4 As, Fe shares edges with 4 Ca and 4 Ru, and corners with 8 Ca and 4 Fe (Fe–As–Fe 109°). Through its 4 As, Ru shares edges with 4 Ca and 4 Fe, and corners with 8 Ca and 4 Ru (Ru–As–Ru 109°).", "The formation energy is relative to fcc Ca, ferromagnetic bcc Fe, hcp Ru and black As (not its usual form).", "In its magnetic order, a distortion strains the crystal by up to 0.3%, which is averaged out in the structure that is given.", "It has no gap, as the valence and conduction bands overlap, by at least 0.30 eV."]}, "run_times": {"relaxation_and_ground_state": ["The learned potential PET-OMat, first guess at the structure, which DFT may not use (5 atoms): 9 s on 4 vCPUs (AMD EPYC).", "r²SCAN single point, 16 runs: from 10 s (5 atoms, 512 k-points, light settings) to 36 s (10 atoms, 256 k-points, spin-polarised, light settings) on 4 vCPUs (AMD EPYC), summing to 6.3 min.", "r²SCAN single point, 4 runs (10 atoms, spin-polarised): from 17 s (504 k-points) to 21 s (288 k-points, light settings) on 16 vCPUs (AMD EPYC), summing to 74 s.", "r²SCAN relaxation, 5 runs (spin-polarised): from 14 s (10 atoms, 200 k-points, 3 steps) to 29 s (10 atoms, 240 k-points, 9 steps) on 16 vCPUs (AMD EPYC), summing to 1.8 min.", "r²SCAN relaxation, 3 runs (5 atoms): from 15 s (512 k-points, 5 steps) to 24 s (400 k-points, spin-polarised, 5 steps) on 4 vCPUs (AMD EPYC), summing to 61 s.", "r²SCAN single point with band energies, 4 runs (10 atoms, 504 k-points, spin-polarised): from 19 s (bands at 15 k-points) to 84 s (bands at 638 k-points) on 16 vCPUs (AMD EPYC), summing to 2.8 min.", "Together these used 2.1 vCPU-hours."]}}